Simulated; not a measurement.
{"formula": "Hf3Zr3GaBi2", "space_group": "P-62m", "property": "Bader charges", "method": {"name": "r²SCAN, with Bader's analysis of the density", "program": "our DFT code", "known_error": "In our tests on over 100 crystals, our DFT code's and VASP's mean charges of an element differed by 0.01 e in the median, and by about 0.3 e at most, in perchlorates, where our DFT code's match a calculation with all the electrons."}, "notes": ["A Bader charge is not an oxidation state: in a salt it's usually smaller, and in an alloy it also counts how the atoms share the space.", "Our own script averages the atoms' charges, and gives any maximum of the density on a bond between two like atoms of a non-metal or metalloid to those atoms.", "Electrons between the atoms, as in an electride, count as an atom's unless the density has a maximum there.", "The values leave out spin–orbit coupling."], "values": {"mean_charges_e": {"Hf": 0.78, "Zr": 0.97, "Ga": -1.81, "Bi": -1.72}, "mean_basin_volumes_Å3": {"Hf": 20.6, "Zr": 17.7, "Ga": 22.3, "Bi": 32.5}}, "structure": {"cell": {"a": 7.677, "c": 3.958}, "sites": [["Hf", "3f", 0.3901, 0, 0], ["Zr", "3g", 0.7598, 0, 0.5], ["Ga", "1a", 0, 0, 0], ["Bi", "2d", "1/3", "2/3", 0.5]], "relaxed_in": "r²SCAN", "starting_structure": "a calculated one from the Open Quantum Materials Database"}, "ground_state": {"method": "r²SCAN", "program": "our DFT code", "energy_above_hull_meV_per_atom": 94, "magnetic_order": "none"}, "notes_on_the_results": {"notes": ["The remaining notes are on the crystal's structure and ground state.", "The crystal lies 94 meV per atom above another structure of this formula, one from OQMD in space group P-62m too but with its atoms arranged differently."]}, "run_times": {"this_property": ["Our DFT code, r²SCAN single point with Bader charges (9 atoms, 637 k-points): 94 s on 4 vCPUs (Intel Xeon)."]}}